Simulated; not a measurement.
{"material": "Ru(0001) on YOF(0001) (rhombohedral oxyfluoride structure)", "family": "metal films on oxides and halides", "design": {"metal": "Ru(0001)", "substrate": "YOF(0001)"}, "interface": "Ru(0001) on YOF(0001) (rhombohedral oxyfluoride structure)", "metal_structure": "hcp", "model": "A clean film on a clean face, at 0 K. It is strained to a common cell with at least six of its atoms to a layer, and never to a smaller one or a multiple of that, even where the two lattices match, so it usually meets the face at many different sites. The work of adhesion is the work to part them, or twice the metal's surface energy if that is less. The contact angle follows from it by the Young–Dupré equation.", "method": "r²SCAN+rVV10 with PAW at 450 eV, in the DFT code. The learned potential PET-MAD searched for the face's reconstruction and the film's placing, and DFT relaxed the lowest that it found, with the ceramic's lower half held and the film's outer layers rigid. There is no dipole correction. Each material's crystal and surface energy, and an insulator's band edges, were calculated once beforehand, and aren't among this design's timed runs.", "check_against_measurements": {"summary": "The work of adhesion was compared with published wetting, mostly read at second hand (Harding 1970, Ogino 1973, Li 1992, Gladkikh 2015, and others). Nearly all is of liquid drops, whose works were divided by 0.78, the median ratio of the liquids' measured tensions to the calculated surface energies. On 46 pairs, changes were 0.73 J/m² off, against 0.84 for predicting none, but changes of substrate alone were no better than predicting none, and Fe, Co and Ni on silica came out about 1 J/m² too low. So the least change is supported only for a change of metal. A single contact angle, fitted to all pairs, does better, at 0.60. Pairs that reacted in the laboratory were left out, though some are allowed here, such as Ti on MgO. The angle was not scored, and the height and the barrier are unchecked. Three pairs that were found later, on Y₂O₃ and BaTiO₃, were missed by 0.4 to 0.6 J/m², and leave those figures nearly as they are. Only 16 of the listed crystals were compared, so the rest are unchecked, as are films of Sb, Bi and compounds.", "properties": {"work of adhesion": {"bar": "missed, with an error in a change of 0.73 J/m² where at most 0.45 was allowed, and 73% of signs right where 80% were needed", "least_change_taken_as_resolved": "0.8 J/m²"}}, "failed": {"a work of adhesion's change between two substrates": "an error in a change of 0.68 J/m², against a bar of 0.45 and 0.60 for predicting no change"}}, "known_limit": "The work to part is the strained film's, while the metal's surface energy is the unstrained one. The contact angle, the cap on the work of adhesion and any interface energy therefore mix the two, and may be biased where the strain changes the film's area by over 5%, as it does in this cell. The size of that bias wasn't calculated.", "work_of_adhesion_J_per_m2": 0.63, "work_to_part_J_per_m2": 0.63, "work_to_part_before_sides_relax_J_per_m2": 0.7, "work_to_part_by_PET_MAD_J_per_m2": 0.36, "given_back_as_sides_relax_J_per_m2": {"film": 0.04, "ceramic": 0.03}, "contact_angle_degrees": 144, "metal_surface_energy_J_per_m2": 3.24, "ceramic_surface_energy_mean_of_both_faces_J_per_m2": 0.68, "first_layer_above_highest_ceramic_atom_angstrom": 2.34, "first_layer_to_nearest_ceramic_atom": {"Ru–F": {"least_angstrom": 2.28, "mean_angstrom": 2.75, "film_atoms": 13, "film_atoms_near_the_least": 7, "near_means_within_angstrom": 0.35}, "Ru–Y": {"least_angstrom": 3.49, "mean_angstrom": 3.7, "film_atoms": 13, "film_atoms_near_the_least": 12, "near_means_within_angstrom": 0.35}, "Ru–O": {"least_angstrom": 4.01, "mean_angstrom": 4.21, "film_atoms": 13, "film_atoms_near_the_least": 12, "near_means_within_angstrom": 0.35}}, "in_the_top_angstrom_of_a_cell_of_the_bare_face": "1 F", "area_angstrom2": 86.9, "film_principal_strains": [0.0306, 0.0306], "angle_as_laid_between_film_shortest_in_plane_bond_and_face_shortest_repeat_degrees": 5.2, "k_mesh": [3, 3, 1], "electron_barrier_with_HSE06_edges_eV": 2.95, "ceramic_HSE06_gap_on_its_mesh_eV": 6.66, "barrier_range_over_the_middle_atoms_eV": 0.13, "barrier_definition": "The bulk's HSE06 conduction edge, lined up on the electrostatic potential at the slab's middle atoms, less the slab's r²SCAN+rVV10 Fermi level. The range is the span of those atoms' line-ups. That span is between single sites of a thin, relaxed slab, and isn't the mean's error. In 173 test designs the innermost atoms alone moved the mean by at most about 0.25 eV.", "bulk_HSE06_and_r2SCAN_edges_seconds_on_16_CPUs": 13, "crystals": ["YOF is indexed in R-3m, with a = 3.786 Å, c = 18.834 Å, as DFT relaxed it. It started from the Crystallography Open Database's entry 2106385, which PET-MAD relaxed first."], "structure_relaxed_by_PET_MAD": {"cell_angstrom": [[-1.893, 9.836, 0.0], [-7.572, -6.558, 0.0], [0.0, 0.0, 30.827]], "elements": ["F", "F", "F", "F", "F", "F", "F", "Y", "Y", "Y", "Y", "Y", "Y", "Y", "O", "O", "O", "O", "O", "O", "O", "O", "O", "O", "O", "O", "O", "O", "Y", "Y", "Y", "Y", "Y", "Y", "Y", "F", "F", "F", "F", "F", "F", "F", "F", "F", "F", "F", "F", "F", "F", "Y", "Y", "Y", "Y", "Y", "Y", "Y", "O", "O", "O", "O", "O", "O", "O", "O", "O", "O", "O", "O", "O", "O", "Y", "Y", "Y", "Y", "Y", "Y", "Y", "F", "F", "F", "F", "F", "F", "F", "Ru", "Ru", "Ru", "Ru", "Ru", "Ru", "Ru", "Ru", "Ru", "Ru", "Ru", "Ru", "Ru", "Ru", "Ru", "Ru", "Ru", "Ru", "Ru", "Ru", "Ru", "Ru", "Ru", "Ru", "Ru", "Ru", "Ru", "Ru", "Ru", "Ru", "Ru", "Ru", "Ru", "Ru", "Ru", "Ru", "Ru", "Ru", "Ru", "Ru", "Ru", "Ru", "Ru", "Ru", "Ru", "Ru", "Ru", "Ru", "Ru", "Ru", "Ru", "Ru"], "positions_angstrom": [[-7.573, -0.001, 5.5], [-5.68, 3.278, 5.5], [-3.787, 6.556, 5.5], [-5.68, -3.28, 5.5], [-3.787, -0.001, 5.5], [-1.894, 3.278, 5.5], [-1.894, 9.835, 5.5], [-5.68, 1.092, 6.562], [-3.786, 4.37, 6.562], [-1.894, 7.649, 6.562], [-3.786, -2.187, 6.562], [-1.894, 1.092, 6.562], [-7.572, -2.187, 6.562], [-7.572, 4.37, 6.562], [-3.787, 2.185, 7.126], [-1.894, 5.464, 7.126], [-7.573, 2.185, 7.126], [-1.894, -1.094, 7.126], [-7.573, -4.373, 7.126], [-5.68, -1.094, 7.126], [-5.68, 5.464, 7.126], [-5.679, 1.092, 8.813], [-3.786, 4.371, 8.813], [-1.893, 7.65, 8.813], [-3.786, -2.187, 8.813], [-1.893, 1.092, 8.813], [-7.572, -2.187, 8.813], [-7.572, 4.371, 8.813], [-3.786, 2.185, 9.375], [-1.893, 5.464, 9.375], [-7.572, 2.185, 9.375], [-1.893, -1.094, 9.375], [-7.572, -4.372, 9.375], [-5.679, -1.094, 9.375], [-5.679, 5.464, 9.375], [-7.572, 0.0, 10.426], [-5.679, 3.279, 10.426], [-3.786, 6.558, 10.426], [-5.679, -3.279, 10.426], [-3.786, 0.0, 10.426], [-1.893, 3.279, 10.426], [0.0, 0.0, 10.426], [-3.783, 2.196, 11.841], [-1.897, 5.46, 11.841], [-7.576, 2.191, 11.848], [-1.904, -1.078, 11.841], [-7.586, -4.363, 11.84], [-5.688, -1.098, 11.84], [-5.672, 5.47, 11.84], [-7.585, -0.001, 12.845], [-5.678, 3.282, 12.845], [-3.803, 6.559, 12.861], [-5.685, -3.262, 12.86], [-3.784, -0.0, 12.861], [-1.9, 3.286, 12.874], [-1.903, 9.853, 12.844], [-5.671, 1.083, 13.424], [-3.778, 4.376, 13.465], [-1.92, 7.651, 13.422], [-3.794, -2.181, 13.454], [-1.908, 1.114, 13.465], [-7.587, -2.192, 13.464], [-7.574, 4.398, 13.423], [-7.589, 0.013, 15.107], [-5.689, 3.274, 15.106], [-3.824, 6.562, 15.175], [-5.677, -3.243, 15.176], [-3.775, -0.02, 15.177], [-1.898, 3.289, 15.234], [-1.893, 9.85, 15.104], [-5.694, 1.094, 15.662], [-3.82, 4.369, 15.716], [-1.902, 7.669, 15.659], [-3.795, -2.182, 15.723], [-1.883, 1.085, 15.716], [-7.574, -2.152, 15.717], [-7.574, 4.373, 15.661], [-3.926, 2.159, 16.775], [-1.874, 5.619, 16.789], [-7.588, 2.196, 16.724], [-1.768, -1.048, 16.78], [-7.481, -4.464, 16.784], [-5.783, -0.99, 16.782], [-5.728, 5.348, 16.772], [-15.203, -4.334, 18.93], [-13.569, -2.012, 18.988], [-16.427, -1.751, 18.985], [-9.26, -0.12, 18.993], [-12.009, 0.205, 19.085], [-14.779, 0.467, 19.08], [-9.99, 7.267, 19.119], [-10.471, 2.478, 18.982], [-13.167, 2.735, 19.083], [-15.912, 2.931, 18.991], [-11.565, 5.028, 19.115], [-12.375, -4.561, 18.998], [-10.83, -2.328, 19.122], [-13.762, -3.658, 20.996], [-12.174, -1.393, 21.092], [-14.926, -1.164, 21.045], [-15.353, -5.922, 20.994], [-10.522, 0.89, 21.046], [-13.318, 1.133, 21.096], [-16.077, 1.405, 21.091], [-8.945, 3.145, 20.987], [-11.7, 3.388, 21.085], [-14.502, 3.675, 21.052], [-10.097, 5.656, 21.105], [-12.901, 5.917, 21.112], [-9.382, -1.618, 21.111], [-15.211, -4.329, 23.199], [-13.609, -2.059, 23.199], [-16.376, -1.807, 23.199], [-9.241, -0.041, 23.199], [-12.008, 0.211, 23.199], [-14.774, 0.463, 23.199], [-9.969, 7.273, 23.199], [-10.406, 2.481, 23.199], [-13.172, 2.733, 23.199], [-15.939, 2.985, 23.199], [-11.571, 5.003, 23.199], [-12.444, -4.581, 23.199], [-10.843, -2.311, 23.199], [-13.755, -3.656, 25.327], [-12.153, -1.386, 25.327], [-14.92, -1.134, 25.327], [-15.357, -5.926, 25.327], [-10.551, 0.884, 25.327], [-13.318, 1.136, 25.327], [-16.085, 1.388, 25.327], [-8.95, 3.154, 25.327], [-11.716, 3.406, 25.327], [-14.483, 3.658, 25.327], [-10.115, 5.676, 25.327], [-12.881, 5.928, 25.327], [-9.386, -1.639, 25.327]]}, "structure_relaxed_by_DFT": {"cell_angstrom": [[-1.893, 9.836, 0.0], [-7.572, -6.558, 0.0], [0.0, 0.0, 30.827]], "elements": ["F", "F", "F", "F", "F", "F", "F", "Y", "Y", "Y", "Y", "Y", "Y", "Y", "O", "O", "O", "O", "O", "O", "O", "O", "O", "O", "O", "O", "O", "O", "Y", "Y", "Y", "Y", "Y", "Y", "Y", "F", "F", "F", "F", "F", "F", "F", "F", "F", "F", "F", "F", "F", "F", "Y", "Y", "Y", "Y", "Y", "Y", "Y", "O", "O", "O", "O", "O", "O", "O", "O", "O", "O", "O", "O", "O", "O", "Y", "Y", "Y", "Y", "Y", "Y", "Y", "F", "F", "F", "F", "F", "F", "F", "Ru", "Ru", "Ru", "Ru", "Ru", "Ru", "Ru", "Ru", "Ru", "Ru", "Ru", "Ru", "Ru", "Ru", "Ru", "Ru", "Ru", "Ru", "Ru", "Ru", "Ru", "Ru", "Ru", "Ru", "Ru", "Ru", "Ru", "Ru", "Ru", "Ru", "Ru", "Ru", "Ru", "Ru", "Ru", "Ru", "Ru", "Ru", "Ru", "Ru", "Ru", "Ru", "Ru", "Ru", "Ru", "Ru", "Ru", "Ru", "Ru", "Ru", "Ru", "Ru"], "positions_angstrom": [[-7.573, -0.001, 5.5], [-5.68, 3.278, 5.5], [-3.787, 6.556, 5.5], [-5.68, -3.28, 5.5], [-3.787, -0.001, 5.5], [-1.894, 3.278, 5.5], [-1.894, 9.835, 5.5], [-5.68, 1.092, 6.562], [-3.786, 4.37, 6.562], [-1.894, 7.649, 6.562], [-3.786, -2.187, 6.562], [-1.894, 1.092, 6.562], [-7.572, -2.187, 6.562], [-7.572, 4.37, 6.562], [-3.787, 2.185, 7.126], [-1.894, 5.464, 7.126], [-7.573, 2.185, 7.126], [-1.894, -1.094, 7.126], [-7.573, -4.373, 7.126], [-5.68, -1.094, 7.126], [-5.68, 5.464, 7.126], [-5.679, 1.092, 8.813], [-3.786, 4.371, 8.813], [-1.893, 7.65, 8.813], [-3.786, -2.187, 8.813], [-1.893, 1.092, 8.813], [-7.572, -2.187, 8.813], [-7.572, 4.371, 8.813], [-3.786, 2.185, 9.375], [-1.893, 5.464, 9.375], [-7.572, 2.185, 9.375], [-1.893, -1.094, 9.375], [-7.572, -4.372, 9.375], [-5.679, -1.094, 9.375], [-5.679, 5.464, 9.375], [-7.572, 0.0, 10.426], [-5.679, 3.279, 10.426], [-3.786, 6.558, 10.426], [-5.679, -3.279, 10.426], [-3.786, 0.0, 10.426], [-1.893, 3.279, 10.426], [0.0, 0.0, 10.426], [-3.781, 2.192, 11.792], [-1.895, 5.457, 11.792], [-7.572, 2.185, 11.798], [-1.9, -1.086, 11.792], [-7.581, -4.366, 11.791], [-5.684, -1.1, 11.79], [-5.67, 5.465, 11.792], [-7.577, -0.003, 12.82], [-5.673, 3.278, 12.821], [-3.798, 6.553, 12.836], [-5.682, -3.269, 12.833], [-3.778, -0.005, 12.834], [-1.894, 3.281, 12.844], [-1.897, 9.843, 12.818], [-5.665, 1.081, 13.38], [-3.777, 4.372, 13.415], [-1.912, 7.645, 13.378], [-3.791, -2.187, 13.4], [-1.9, 1.104, 13.409], [-7.579, -2.19, 13.41], [-7.569, 4.388, 13.376], [-7.58, 0.016, 15.056], [-5.688, 3.267, 15.056], [-3.82, 6.56, 15.115], [-5.675, -3.256, 15.112], [-3.767, -0.026, 15.113], [-1.889, 3.281, 15.149], [-1.884, 9.839, 15.048], [-5.683, 1.089, 15.625], [-3.804, 4.362, 15.673], [-1.896, 7.66, 15.622], [-3.794, -2.187, 15.67], [-1.876, 1.085, 15.667], [-7.575, -2.16, 15.67], [-7.569, 4.367, 15.621], [-3.899, 2.158, 16.676], [-1.865, 5.592, 16.686], [-7.586, 2.193, 16.694], [-1.762, -1.049, 16.712], [-7.483, -4.476, 16.705], [-5.76, -1.014, 16.685], [-5.722, 5.348, 16.697], [-15.203, -4.34, 18.978], [-13.568, -2.02, 19.022], [-16.421, -1.759, 19.019], [-9.258, -0.112, 19.028], [-12.012, 0.196, 19.088], [-14.78, 0.469, 19.086], [-10.001, 7.256, 19.113], [-10.466, 2.477, 19.018], [-13.165, 2.729, 19.088], [-15.92, 2.935, 19.031], [-11.57, 5.039, 19.109], [-12.385, -4.573, 19.032], [-10.817, -2.335, 19.116], [-13.763, -3.66, 21.012], [-12.162, -1.393, 21.084], [-14.926, -1.15, 21.046], [-15.354, -5.923, 21.014], [-10.541, 0.881, 21.049], [-13.319, 1.131, 21.084], [-16.084, 1.392, 21.084], [-8.947, 3.143, 21.007], [-11.709, 3.396, 21.079], [-14.49, 3.662, 21.054], [-10.107, 5.665, 21.086], [-12.89, 5.919, 21.091], [-9.386, -1.634, 21.092], [-15.212, -4.333, 23.148], [-13.61, -2.063, 23.148], [-16.377, -1.811, 23.148], [-9.242, -0.045, 23.148], [-12.008, 0.207, 23.148], [-14.775, 0.459, 23.148], [-9.97, 7.269, 23.148], [-10.406, 2.477, 23.148], [-13.173, 2.729, 23.148], [-15.94, 2.981, 23.148], [-11.571, 4.999, 23.148], [-12.445, -4.585, 23.148], [-10.843, -2.315, 23.148], [-13.756, -3.66, 25.275], [-12.154, -1.391, 25.275], [-14.921, -1.138, 25.275], [-15.357, -5.93, 25.275], [-10.552, 0.879, 25.275], [-13.319, 1.132, 25.275], [-16.086, 1.384, 25.275], [-8.95, 3.149, 25.275], [-11.717, 3.402, 25.275], [-14.484, 3.654, 25.275], [-10.115, 5.671, 25.275], [-12.882, 5.924, 25.275], [-9.387, -1.643, 25.275]]}, "run_times": ["search of a film's placings with PET-MAD (136 atoms): 116 s on 16 vCPUs (Intel Xeon).", "r²SCAN+rVV10 relaxation of a slab, 5 runs (52 to 136 atoms): 39 to 297 s each on 16 vCPUs (AMD EPYC, Intel Xeon).", "r²SCAN+rVV10 levels of a slab (136 atoms): 125 s on 16 vCPUs (AMD EPYC)."]}